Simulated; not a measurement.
{"formula": "Sc2Se2S", "space_group": "C2/m", "property": "point defect", "of": {"defect": "interstitial Se"}, "method": {"name": "HSE06 supercell at one k-point, with the atoms held where r²SCAN left them after a search in PBEsol, and corrected for its size", "program": "VASP 6.6.1, with our DFT code for the band gap and the permittivities, and pydefect 0.10.1 for the correction"}, "notes": ["Charges from +2 to −2 were calculated, in a supercell of 50 atoms whose images lie 10.5 Å apart. There, at one mean-value k-point, away from Γ, VASP relaxed 21 defect structures with PBEsol, and then, with r²SCAN, the best at each charge that the defect held. A relaxation stops, often at its first step in the second functional, once it is predicted to gain under 4 meV more in the first or 8 meV in the second, and that gain is counted. One that runs out of steps may have up to 50 meV left. The size correction (after Kumagai and Oba) uses a static permittivity of 21 to 25 by axis.", "Each charge's spin was chosen at a k-point that splits degenerate levels, and in PBEsol unless another came close there, so a higher one may be the true one. Only its likeliest places were calculated, so a lower one may have been missed. Only the nearest neighbours are listed, so longer bonds may be left out."], "caution": "Some of these results are doubtful; see the notes after them.", "values": {"host_band_gap_eV": 1.53, "stable_charges": [2, 1, 0], "transition_levels": [{"charges": "+2/+1", "above_valence_band_eV": 0.1, "below_conduction_band_eV": 1.43}, {"charges": "+1/0", "above_valence_band_eV": 0.11, "below_conduction_band_eV": 1.42}]}, "structure": {"cell": {"a": 6.524, "b": 11.458, "c": 6.487, "beta": 107.19}, "sites": [["Sc", "2a", 0, 0, 0], ["Sc", "2d", 0, 0.5, 0.5], ["Sc", "4g", 0, 0.3376, 0], ["Se", "8j", 0.2422, 0.164, 0.252], ["S", "4i", 0.2746, 0, 0.7685]], "relaxed_in": "r²SCAN", "starting_structure": "a calculated one, made by putting other elements into a structure from the Materials Project or the Crystallography Open Database and relaxing it with the learned potential PET-OMat"}, "ground_state": {"method": "r²SCAN", "program": "our DFT code", "energy_above_hull_meV_per_atom": 8, "magnetic_order": "none"}, "notes_on_the_results": {"notes": ["VASP then ran HSE06 on three of the defect's structures and on the perfect cell, with the atoms held. Those are the states that were stable in r²SCAN or might become so, and the hybrid hasn't tested any other charge. The valence-band top is the perfect cell's highest level, moved by r²SCAN's step from its k-point to the true top, and the gap of 1.5 eV is HSE06's by our DFT code.", "As the Fermi level rises through the gap, the defect's charge goes from +2 to +1, then 0. (+2/+1) lies 0.10 eV above the valence-band top and 1.43 eV below the conduction-band bottom. (+1/0) lies 0.11 eV above the valence-band top and 1.42 eV below the conduction-band bottom. No negative state was found to be stable in the gap.", "Counting from the valence-band top, the study from r²SCAN's energies, in the same gap, has (+2/+1) at 0.08 eV; (+1/0) at 0.12 eV.", "At a charge of 0, it has 1 S at 2.29 Å, 2 Sc at 2.61 to 2.76 Å and 1 Se at 2.82 Å, and one S atom has moved 1.2 Å away from it. At a charge of +1, with one unpaired electron and 42% of the atoms' spin on two Se, it has 1 S at 2.25 Å, 1 Sc at 2.66 Å and 1 Se at 2.81 Å, and one S atom has moved 1.1 Å away from it. At a charge of +2, it has 1 S at 2.24 Å and 2 Se at 2.73 to 2.83 Å, and one S atom has moved 1.0 Å away from it.", "That near the valence-band top, and at so high a charge, (+2/+1) may not lie in the gap at all, given the error of the correction for the cell's size.", "The charge +1 is stable by only 0.01 eV, which is within this method's error, so it may not be stable at all.", "The remaining notes are on the crystal's structure and ground state.", "At its size, the gap in r²SCAN is typically 20 to 40% too narrow, by our tests, and can be under half the real one."], "on_the_method": {"known_error": "This sort of defect wasn't checked systematically, but donors' levels deeper than 0.1 eV were 0.3 eV from measured ones on average, and anion vacancies' 0.5 eV."}}, "run_times": {"this_property": ["Our DFT code, r²SCAN single point (10 atoms, 36 k-points): 5 s on 4 vCPUs (AMD EPYC 9R45).", "Our DFT code, HSE06 single point with band energies (10 atoms, 80 k-points, bands at 2 k-points): 2.6 min on 16 vCPUs (Intel Xeon).", "Our DFT code, r²SCAN single point with band energies (10 atoms, 100 k-points, bands at 4 k-points): 13 s on 4 vCPUs (Intel Xeon 6975P-C).", "Our DFT code, r²SCAN DFPT Γ-point phonons, permittivity and Born charges with their ground state (10 atoms, 80 k-points, further k-points of its own for the field's response): 3.5 min on 4 vCPUs (Intel Xeon Gold 6455B).", "pydefect, finite-size charge corrections, 17 runs: 2 to 4 s each on 4 vCPUs, summing to 54 s.", "Its runs, timed or not, include those on the perfect crystal, and the semilocal search for the defect's structures."]}}